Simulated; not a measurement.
{"formula": "Y2Au6Si3", "space_group": "P-62m", "property": "orbital make-up of the electronic states", "method": {"name": "r²SCAN, with Löwdin's projections of the states", "program": "our DFT code", "known_error": "In our tests on 61 crystals, our DFT code and VASP agreed within 0.05 eV on a centre and 1 point on a share nine times in ten, but another choice of orbitals often changes a share by 10 to 60% of itself, and typically moves a centre by 0.1 eV, or by 0.3 for an early metal's d and 0.7 for a metal's p."}, "notes": ["Our DFT code projects the states on free atoms' orbitals, made orthogonal by Löwdin's method, and our own script averages over energy, so counts and shares are approximate.", "A shell's centre is the mean energy of the middle 80% of its filled states, over all its element's atoms, and its marks are the means around their 10% and 90% points. Its count includes its share of the bonds, so a formally empty shell has one too.", "Energies are from the Fermi level, and states are counted down to −12 eV, or −17 for Y 4d and Si 3p. A shell may have gaps between its marks, so its centre is a mean and needn't be a level. Weight in a distant band can pull a mark far out, and the centre too.", "Densities of states are of both spins, and are converged to about 5%, except beside narrow peaks and in dips. Those at the Fermi level are averaged over about 0.1 eV, so beside a steep edge they take in its tail.", "The rest of the states lies in shells that aren't named, such as most elements' outer s, or in no orbital, as between the atoms. Most metals' empty p shells aren't projected on, so their neighbours' counts and shares take in part of that weight.", "The d shell of Y is wide enough to take in part of the neighbours' states, so its weight in the filled states and at the Fermi level can be too high.", "These states are calculated without spin–orbit coupling, which would split Au 5d."], "structure": {"cell": {"a": 7.532, "c": 4.337}, "sites": [["Y", "2c", "1/3", "2/3", 0], ["Au", "3f", 0.218, 0, 0], ["Au", "3g", 0.6723, 0, 0.5], ["Si", "3g", 0.3551, 0, 0.5]], "relaxed_in": "r²SCAN", "starting_structure": "a calculated one from the Alexandria database"}, "values": {"filled_shells": {"Y 4d": {"electrons_per_atom": 2.1, "centre_eV": -3.06, "lower_mark_eV": -7.8, "upper_mark_eV": -0.4}, "Au 5d": {"electrons_per_atom": 9.6, "centre_eV": -5.43, "lower_mark_eV": -6.9, "upper_mark_eV": -3.6}, "Si 3p": {"electrons_per_atom": 3.2, "centre_eV": -4.13, "lower_mark_eV": -7.2, "upper_mark_eV": -0.7}}, "states_at_the_fermi_level_per_eV_per_atom": 0.35, "mean_states_per_eV_per_atom_in_ranges_from_the_fermi_level": {"−1.5 to 0 eV": 0.39, "−0.3 to 0 eV": 0.39, "0 to 0.3 eV": 0.39, "0 to 1.5 eV": 0.35}, "shares_at_the_fermi_level_percent": {"Si 3p": 31, "Y 4d": 28, "Au 5d": 15, "the rest": 25}, "states_at_the_fermi_level_per_eV_per_atom_of_its_element": {"Y 4d": 0.56, "Au 5d": 0.1, "Si 3p": 0.4}}, "ground_state": {"method": "r²SCAN", "program": "our DFT code", "energy_above_hull_meV_per_atom": 0, "magnetic_order": "none"}, "notes_on_the_results": {"notes": ["Within 1.5 eV of the Fermi level the density of states, per eV and atom and averaged over about 0.1 eV, is highest (0.51) at −1.05 eV. Within 1.5 eV of the Fermi level it is lowest (0.19) at the upper end of that range."]}, "run_times": {"this_property": ["Our DFT code, r²SCAN single point with density of states (11 atoms, 288 k-points, 1,500-point k-mesh for the density of states): 26 s on 16 vCPUs (AMD EPYC)."]}}